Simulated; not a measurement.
{"formula": "Be2Sn2AsP3", "space_group": "C2", "property": "dielectric response", "method": {"name": "r²SCAN perturbation theory, at 0 K", "program": "dft", "known_error": "In our tests against measurements, in r²SCAN, electronic permittivities of main-group and closed-shell compounds were typically 4% too high (65 crystals), and static ones under 20 were 4% off (85, mostly measured at room temperature)."}, "notes": ["In our tests on crystals that have gaps under 1.5 eV and no Pb or Bi, the electronic permittivity was up to 40% off.", "The indices and the reflectance, at normal incidence, hold well below the gap and above the vibrations, and the polarisability is by Clausius and Mossotti's relation. A single permittivity is a mean over directions, and the single index and the reflectance follow from the mean electronic permittivity. The principal indices are listed lowest first, and the birefringence is their spread.", "Tensors have x along a and y in the plane of a and b, and a Born tensor is that of the atom at its site's listed position, with a row for each direction of the field. An element's sites are numbered in the structure's order.", "The listed frequencies are harmonic, at Γ and transverse, with each degenerate set given once. Stability away from Γ wasn't calculated.", "The static permittivity is for a cell that keeps its shape, so it leaves out any part from a piezoelectric strain.", "The values leave out spin–orbit coupling."], "caution": "Some of these results are doubtful; see the notes after them.", "values": {"static_permittivity": 12.1, "electronic_permittivity": 10.2, "ionic_permittivity": 1.92, "refractive_index": 3.2, "principal_refractive_indices": [3.125, 3.227, 3.239], "birefringence": 0.114, "reflectance_below_the_gap": 0.274, "electronic_polarisability_Å3_per_formula_unit": 29.5, "static_permittivity_tensor": [[12.1, 0, 0.1], [0, 12.2, 0], [0.1, 0, 12.2]], "electronic_permittivity_tensor": [[9.8, 0, -0.15], [0, 10.4, 0], [-0.15, 0, 10.5]], "born_charges_e": [{"site": "Be", "mean": 1.19, "tensor": [[1.26, -0.19, 0.09], [0.15, 1.12, -0.35], [0.09, 0.34, 1.19]]}, {"site": "Sn", "mean": 2.44, "tensor": [[2.52, 0.2, 0.03], [-0.25, 2.4, 0.46], [0.07, -0.43, 2.4]]}, {"site": "As", "mean": -1.58, "tensor": [[-1.42, 0, -0.31], [0, -1.37, 0], [-0.13, 0, -1.94]]}, {"site": "P1", "mean": -1.92, "tensor": [[-2.22, 0, 0.16], [0, -1.71, 0], [-0.07, 0, -1.84]]}, {"site": "P2", "mean": -1.89, "tensor": [[-1.97, -0.28, -0.05], [-0.18, -1.98, -0.1], [-0.06, -0.13, -1.7]]}], "infrared_active_frequencies_cm-1": [99, 100, 131, 143, 184, 204, 227, 232, 290, 306, 309, 331, 332, 339, 347, 471, 473, 519, 526, 550, 562], "permittivity_that_each_adds": [0.01, 0.01, 0.0, 0.31, 0.3, 0.23, 0.03, 0.04, 0.08, 0.03, 0.03, 0.02, 0.06, 0.03, 0.1, 0.05, 0.02, 0.21, 0.13, 0.03, 0.21], "other_optical_frequencies_cm-1": [], "highest_polar_longitudinal_frequency_cm-1": 581}, "structure": {"cell": {"a": 12.241, "b": 5.459, "c": 5.459, "beta": 116.31}, "sites": [["Be", "4c", 0.1285, 0, 0.3872], ["Sn", "4c", 0.1259, 0.5118, 0.872], ["As", "2a", 0, 0.2001, 0], ["P", "2b", 0, 0.8081, 0.5], ["P", "4c", 0.2499, 0.2562, 0.7005]], "relaxed_in": "r²SCAN", "starting_structure": "a calculated one from the Open Quantum Materials Database"}, "ground_state": {"method": "r²SCAN", "program": "dft", "energy_above_hull_meV_per_atom": 6, "magnetic_order": "none"}, "notes_on_the_results": {"notes": ["The k-mesh may be coarse for the vibrations. It wasn't refined further, since a small error in their forces would change the static permittivity by under 4%.", "The least direct gap is only 1.25 eV in r²SCAN, whose gaps are usually too narrow, so the electronic permittivity and the figures that follow from it may be too large. In our tests r²SCAN's ε∞ was 7% above measurement in GaAs, but 29% in Cu₂O, whose band edge has d states.", "Of the 1.92 that the ions add to the mean permittivity, 0.31 comes from the vibration at 143 cm⁻¹ (kinetic energy 57% As and 28% Sn), 0.30 from that at 184 cm⁻¹ (55% P, 19% Sn, 16% Be and 10% As) and 0.23 from that at 204 cm⁻¹ (67% P, 17% Sn and 16% Be). The polar vibrations' mean frequency, weighted by what each adds and taken over inverse squares, is 229 cm⁻¹.", "The lowest optical vibration's kinetic energy is 73% Sn, 13% As and 12% P, and the highest one's 78% Be and 22% P.", "The remaining notes are on the crystal's structure and ground state.", "At its size, the gap in r²SCAN is typically 20 to 40% too narrow, by our tests, and can be under half the real one."]}, "run_times": {"this_property": ["r²SCAN DFPT Γ-point phonons, permittivity and Born charges with their ground state (8 atoms, 128 k-points, 432-point k-mesh for the density and further k-points of its own for the field's response): 77 s on 16 vCPUs (AMD EPYC)."]}}